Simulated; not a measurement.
{"formula": "NiSnSe", "space_group": "Pca2_1", "property": "optical response and colour of a metal", "method": {"name": "r²SCAN", "program": "dft", "known_error": "In our tests on 21 metals, its reflectance near 633 nm missed the measured one by 4 percentage points in the median, but by 19 to 28 in copper, TiN and AuAl₂, and in an earlier test by 38 in VN."}, "notes": ["The spectrum is that of independent particles, without local fields or spin–orbit coupling. The free electrons' damping isn't calculated, but taken as 0.1 eV. The transitions between bands are smeared by 0.1 eV, and their lifetimes, which would smooth peaks and dips, are left out.", "A reflectance is a flat surface's at normal incidence, and the colour is that of its mirror reflection in daylight. They and ε are means over polarisations. The film is free-standing and has that mean ε, and the sunlight is AM1.5G. The sphere is far smaller than the wavelength, and a value for a range is a mean over photon energy."], "caution": "Some of these results are doubtful; see the notes after them.", "structure": {"cell": {"a": 6.073, "b": 6.055, "c": 6.054}, "sites": [["Ni", "4a", 0.011, 0.2317, 0], ["Sn", "4a", 0.1284, 0.6255, 0.1242], ["Se", "4a", 0.1285, 0.1235, 0.3671]], "relaxed_in": "r²SCAN", "starting_structure": "a calculated one from the Alexandria database"}, "values": {"unscreened_plasma_energy_of_free_electrons_eV": null, "polarisation_of_plasmon_and_onset": "none, as they are those of the mean ε", "lowest_plasmon_eV": null, "interband_onset_eV": null, "reflectance_percent": {"450 nm": 53, "550 nm": 56, "633 nm": 57, "650 nm": 57}, "permittivity_at_633_nm": {"ε1": 9.1, "ε2": 31}, "interband_ε2": {"0.5 eV": 8.4, "0.75 eV": 21, "1 eV": 22, "1.25 eV": 23, "1.5 eV": 29, "2 eV": 31, "3 eV": 20, "5 eV": 8.1}, "colour_CIELAB": {"L*": 80, "a*": 1, "b*": 2, "C*": 3}, "sunlight_absorbed_by_an_opaque_piece_percent": 45, "daylight_through_a_10_nm_film_percent": 16, "width_of_hyperbolic_range_eV": 0.0, "absorption_of_a_small_sphere_in_water_um2_per_um3": {"400 to 700 nm": 10, "700 to 1350 nm": 2.5}, "mean_interband_ε2_from_800_to_2500_nm": 21}, "ground_state": {"method": "r²SCAN", "program": "dft", "energy_above_hull_meV_per_atom": 15, "magnetic_order": "none"}, "notes_on_the_results": {"notes": ["In this method it is a semimetal, whose few free carriers depend on how the Fermi level is smeared. Their plasma energy comes out about 1.1 eV (0.8 along a, 1.4 along b and 0.9 along c), which is too rough to count as a value, and the plasmon gets none either.", "Up to 8 eV, the mean ε₂ of the transitions between bands has a local peak of 34 at 1.8 eV. It is already over 1 at 0.3 eV, the lowest energy that is looked at, so no onset is given.", "At 633 nm, depending on the polarisation, it reflects 57% along a, 60% along b and 55% along c, a contrast of 5 points.", "The absorption of a small sphere of it in water has no strong, clear peak between 0.5 and 5 eV, but rises to 67 μm² per μm³ by 5 eV. The sphere's plasmon needs ε₁ near −3.5 and a small ε₂.", "From 2.20 eV to 3.08 eV, ε₁ is negative for one polarisation and positive for another. But to count as hyperbolic it has to be larger in size than ε₂ in both, and no such range is 0.05 eV wide. Within that stretch it comes nearest at 2.96 eV, where ε is −1.6 + 19i along a, 0.88 + 19i along b and 2.3 + 22i along c.", "The remaining notes are on the crystal's structure and ground state.", "The crystal lies 15 meV per atom above another structure of this formula, one built by analogy in space group Pbca."]}, "run_times": {"this_property": ["r²SCAN single point with independent-particle optics (12 atoms, 250 k-points, 183 bands, k·p interpolation between the k-points): 3.8 min on 4 vCPUs (Intel Xeon)."]}}